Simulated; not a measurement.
{"formula": "Sr3Au8Ga3", "space_group": "C2/m", "property": "relaxed structure and formation energy", "method": {"name": "r²SCAN", "program": "dft", "known_error": "On alloys and other crystals with few anions or none in our tests, it missed measured formation enthalpies by 0.05 eV per atom and volumes by 1.5% on average. Its competing phases and elements may have used any of our builds. Put on one zero, their energies agreed within 0.13 meV per atom in nine of ten, but about one magnetic run in fifty ended in another state."}, "notes": ["A learned potential took the relaxation's first steps, and DFT finished it. No distortion of lower symmetry was looked for, except any that an order of spins or orbitals brings, so the crystal may be unstable against one.", "The values with spin–orbit coupling rest on a further run, with no atom moved. All the others leave it out.", "The hull is built from a list of measured and predicted phases of these elements, in the same method. Most of those were relaxed by a learned potential and then loosely by DFT, which in a few left the potential's cell as it was.", "In our tests the cohesive energies of 22 transition metals missed by 0.4 eV per atom on average, and a compound carries its elements' errors in proportion.", "The states at the Fermi level are averaged over about 0.1 eV.", "A label such as Sr1 counts that element's sites, in the structure's order.", "The formation energy is relative to fcc Sr (ferromagnetic in r²SCAN, unlike the real metal; the moments lower that metal by about 8 meV per Sr atom), fcc Au and α-Ga.", "Our list of phases has no other structure of this formula, so none was compared."], "structure": {"cell": {"a": 16.811, "b": 4.596, "c": 9.197, "beta": 121.48}, "sites": [["Sr", "2a", 0, 0, 0], ["Sr", "4i", 0.2936, 0, 0.3304], ["Au", "4i", 0.1134, 0, 0.3931], ["Au", "4i", 0.1403, 0, 0.8452], ["Au", "4i", 0.3567, 0, 0.7492], ["Au", "4i", 0.4849, 0, 0.307], ["Ga", "2c", 0, 0, 0.5], ["Ga", "4i", 0.3256, 0, 0.9929]], "relaxed_in": "r²SCAN", "before_relaxation": {"source": "a calculated one from the Alexandria database", "space_group": "C2/m", "cell": {"a": 16.955, "b": 4.698, "c": 9.265, "beta": 122.35}, "sites": [["Sr", "2a", 0, 0, 0], ["Sr", "4i", 0.294, 0, 0.323], ["Au", "4i", 0.1189, 0, 0.4028], ["Au", "4i", 0.1401, 0, 0.8481], ["Au", "4i", 0.3529, 0, 0.7408], ["Au", "4i", 0.4883, 0, 0.3084], ["Ga", "2c", 0, 0, 0.5], ["Ga", "4i", 0.3281, 0, 0.9919]]}}, "values": {"formation_energy_eV_per_atom": -0.621, "energy_above_hull_meV_per_atom": 24, "cohesive_energy_eV_per_atom": 3.57, "band_gap_eV": 0.0, "states_at_fermi_level_per_eV_per_atom": 0.39, "unenhanced_sommerfeld_coefficient_mJ_per_K2_per_mol_of_atoms": 0.92, "density_g_per_cm3": 11.22, "volume_Å3_per_atom": 21.64, "magnetic_order": "none", "formation_energy_with_spin_orbit_eV_per_atom": -0.626, "band_gap_with_spin_orbit_eV": 0.0, "states_at_fermi_level_with_spin_orbit_per_eV_per_atom": 0.36, "dimensions_of_bonding": 3, "is_polar": false, "nearest_neighbours_Å": {"Au–Ga": 2.55, "Sr–Au": 3.08}, "neighbours": {"Sr1": "12 Au (8 at 3.08 to 3.33 and 4 at 3.75 Å) and 4 Ga at 3.70 Å", "Sr2": "10 Au at 3.17 to 3.47 Å and 3 Ga (1 at 3.41 and 2 at 3.45 Å)", "Au1": "1 Ga at 2.56 Å, 4 Au (2 at 2.82 and 2 at 2.96 Å) and 4 Sr (1 at 3.08, 2 at 3.17 and 1 at 3.37 Å)", "Au2": "4 Ga (2 at 2.63, 1 at 2.67 and 1 at 2.80 Å), 2 Au at 2.93 Å and 3 Sr (2 at 3.32 and 1 at 3.33 Å)", "Au3": "1 Ga at 2.55 Å, 3 Au (2 at 2.82 and 1 at 2.97 Å) and 5 Sr (2 at 3.20, 2 at 3.26 and 1 at 3.42 Å)", "Au4": "3 Ga (1 at 2.73 and 2 at 2.83 Å), 6 Au at 2.93 to 3.31 Å and 4 Sr (1 at 3.33, 1 at 3.47 and 2 at 3.75 Å)", "Ga1": "8 Au (2 at 2.56, 2 at 2.80 and 4 at 2.83 Å)", "Ga2": "5 Au at 2.55 to 2.73 Å, 5 Sr (1 at 3.41, 2 at 3.45 and 2 at 3.70 Å) and 2 Ga at 3.48 Å"}, "lowest_mixture_of_other_formulas": [{"formula": "Sr2Au6Ga3", "space_group": "R-3c", "share_of_atoms": 0.786, "formation_energy_eV_per_atom": -0.605, "structure_is_from": "the Materials Project"}, {"formula": "SrAu2", "space_group": "Imma", "share_of_atoms": 0.214, "formation_energy_eV_per_atom": -0.793, "structure_is_from": "the Materials Project"}], "energy_above_that_mixture_meV_per_atom": 24}, "notes_on_the_results": {"notes": ["The relaxed crystal is itself among the listed phases, one from Alexandria.", "No lower state came from starting with parallel spins."]}, "run_times": {"relaxation_and_ground_state": ["The learned potential PET-MAD, first guess at the structure, which DFT may not use (14 atoms): 18 s on 4 vCPUs (AMD EPYC).", "r²SCAN single point, 2 runs (14 atoms): 26 s (120 k-points, light settings) and 32 s (36 k-points, spin-polarised) on 4 vCPUs (Intel Xeon).", "r²SCAN single point, 3 runs (14 atoms): from 9 s (120 k-points, spin-polarised, light settings) to 16 s (324 k-points) on 16 vCPUs (AMD EPYC), summing to 35 s.", "r²SCAN relaxation (14 atoms, 135 k-points, 5 steps): 17 s on 16 vCPUs (AMD EPYC).", "r²SCAN single point with band energies (14 atoms, 144 k-points, bands at 218 k-points): 34 s on 16 vCPUs (Intel Xeon).", "r²SCAN single point with density of states (14 atoms, 80 k-points, 640-point k-mesh for the density of states): 24 s on 16 vCPUs (Intel Xeon).", "r²SCAN+SOC single point with density of states (14 atoms, 80 k-points, 640-point k-mesh for the density of states): 89 s on 16 vCPUs (Intel Xeon).", "Together these used 58 vCPU-minutes."]}}